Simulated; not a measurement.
{"material": "amorphous SiO₂/largely crystalline HfO₂ with an oxide layer of 50% In and 50% Ti", "family": "dipole layers between amorphous silica and largely crystalline hafnia", "design": {"dopant": "In", "codopant": "Ti", "share": 50}, "added_cations_1e14_per_cm2": {"In": 3.63, "Ti": 3.63}, "method": "Learned potentials made this structure. NEP89 quenched the two films, and PET-MAD relaxed them, and then, with every mass set to 25 u, melted the middle of the stack at 5000 K, held it at 3200 K for 4.5 ps, cooled it to 1400 K in 9 ps and then to 100 K, and relaxed it. r²SCAN at 500 eV (PAW, Γ point, dipole correction) then relaxed it for up to 12 steps, towards 0.12 eV/Å. Atoms tagged 0 stayed where the potentials put them, and those tagged 2 moved as one body. The undoped stacks' and crystalline oxides' values were calculated beforehand in the DFT code, with the same PAW files. A threshold shift is the vacuum step of a blank, which is the same stack with a layer of HfO₂, less this stack's.", "check_against_measurements": "This method missed its check: for six elements, differences between mean shifts were 0.32 V off, where 0.25 was allowed and predicting no change gives 0.44. That supports a large change's direction, and not its size. The other quantities are unchecked. No measured shift was compared for In. Measured with Ti alone, in other stacks: about +0.25 V for 1 nm of its oxide (Maeng et al., Applied Physics Letters 96, 082905, 2010).", "limits": "There is no silicon channel, gate metal or fixed charge, and the layer was put at the interface by hand. The potentials have no explicit long-range electrostatics. PET-MAD's energies favour large dipoles more than r²SCAN's do, so it probably exaggerates differences between layers. The slab's free faces can set its gap. The melt's height is fixed by an assumed volume for each oxide, which the added thickness mostly repeats.", "note": "This is one small glass. Its step scatters from glass to glass by 0.6 to 1.2 V, depending on the layer, so only the mean of many is a prediction. A state's shares are as the DFT code divides it among the atoms, and another division would give other shares.", "zero_of_the_shifts": "The blank only adds HfO₂ to HfO₂, which should shift nothing, yet its vacuum step lies 0.26 ± 0.05 V from that of the stack with no layer, for an unknown cause. So the zero of these shifts is unsure by about that much, and those from the blank were mostly more negative than the measured ones. This layer's mean shift is negative from the blank and positive from the stack with no layer, so the calculation doesn't show which way it moves a threshold.", "threshold_shift_of_all_cells_V": {"mean": -0.048, "standard_error": 0.059, "cells": 126, "mean_from_the_stack_with_no_layer": 0.223}, "r2SCAN": {"vacuum_step_hafnia_less_silica_eV": -1.618, "slab_gap_eV": 3.404, "highest_filled_state_shares": {"O": 0.95, "Si": 0.01, "Hf": 0.02, "In": 0.01, "Ti": 0.02}, "lowest_empty_state_shares": {"O": 0.2, "Si": 0.0, "Hf": 0.03, "In": 0.0, "Ti": 0.77}, "threshold_shift_V": -0.768, "largest_force_left_eV_per_angstrom": 0.155, "dopants": {"In": {"effective_coordination_number": 4.8, "oxygen_bond_angstrom": 2.125, "share_of_its_oxygens_on_Si": 0.22, "share_of_its_oxygens_on_Hf": 0.67}, "Ti": {"effective_coordination_number": 4.35, "oxygen_bond_angstrom": 1.868, "share_of_its_oxygens_on_Si": 0.22, "share_of_its_oxygens_on_Hf": 0.67}}, "Si_O_Si_bridges": 44, "oxygens_on_one_Si": 8, "O_O_bonds": 0}, "structure_from_the_learned_potentials": {"cell_angstrom": [10.5, 10.5, 29.0], "elements": "O Si Si Si O O O Si O O O Si Si O Si O Si Si Si O Si O O Si O O O Si Si O O O O O Si O O Si O O Si O O O O Si O O Si O O O O Si O Si O O O Si Si O O Si O O O O O O O O Hf O O Hf O O O O Hf O O Hf Hf O Hf O O O Hf O Hf O O O O O Hf O Hf O O O Hf O O Hf O O Hf Hf O O Hf O O O O Hf Hf O O O O Hf O Hf O O Hf O O O Hf O O O Hf O Hf O O Hf O O O In O Ti O Ti O O In In O O O O In O O O Ti Ti", "tags": "1110001111100100011011100101100111000101100000110010101100000111001000012121221112122112221111122121211122121111212222112211112222121122222211211111111111111111111111", "positions_angstrom": [[3.363, 5.498, 12.23], [2.679, 5.448, 13.718], [6.732, 6.946, 9.162], [1.159, 3.825, 6.005], [6.919, 7.622, 6.021], [6.469, 1.469, 6.242], [10.335, 4.062, 9.915], [9.567, 3.175, 11.037], [8.008, 8.869, 15.755], [8.89, 1.823, 10.45], [4.543, 8.992, 11.024], [8.874, 3.632, 6.33], [10.361, 4.846, 8.506], [6.428, 8.968, 12.847], [3.841, 4.795, 5.809], [1.033, 4.197, 7.592], [7.846, 0.888, 6.92], [7.442, 1.289, 9.979], [3.516, 9.895, 10.228], [4.77, 3.497, 5.41], [4.168, 4.338, 11.457], [0.33, 0.41, 10.928], [3.658, 0.855, 10.926], [8.081, 8.376, 6.904], [1.217, 0.791, 8.242], [6.602, 2.698, 10.159], [1.856, 8.238, 7.422], [6.143, 9.078, 11.293], [0.83, 10.236, 9.529], [8.982, 2.022, 6.624], [10.392, 9.069, 8.874], [3.936, 4.097, 9.862], [6.56, 7.678, 10.587], [5.739, 4.664, 11.632], [2.26, 1.358, 7.139], [3.602, 4.779, 7.408], [3.718, 9.927, 8.632], [0.475, 1.062, 12.419], [2.317, 4.683, 5.216], [3.661, 3.026, 12.223], [5.587, 1.595, 14.713], [7.567, 8.204, 8.464], [1.594, 2.268, 5.99], [10.159, 4.002, 5.379], [4.715, 6.122, 5.487], [6.066, 3.047, 6.293], [1.11, 5.049, 13.486], [6.77, 0.013, 10.746], [0.318, 7.854, 7.898], [0.245, 6.421, 8.672], [2.013, 9.344, 10.238], [8.157, 9.908, 6.363], [4.534, 1.006, 13.596], [4.162, 3.597, 8.35], [0.07, 2.63, 12.182], [6.973, 4.234, 10.701], [7.372, 3.883, 5.769], [3.384, 2.216, 7.951], [7.768, 0.681, 8.505], [3.17, 9.232, 7.256], [5.41, 7.195, 6.497], [3.247, 4.257, 14.755], [7.218, 5.433, 9.598], [3.53, 1.463, 12.424], [5.585, 6.609, 8.012], [2.811, 0.039, 6.363], [9.617, 3.083, 14.958], [9.612, 7.793, 6.777], [8.996, 4.578, 7.653], [4.389, 8.449, 6.565], [5.712, 3.369, 7.865], [10.284, 0.359, 13.711], [4.21, 0.078, 23.355], [4.761, 10.316, 18.267], [5.682, 0.079, 21.97], [3.182, 3.636, 19.666], [2.917, 8.835, 23.727], [8.202, 7.077, 21.776], [10.133, 0.213, 16.935], [7.031, 8.835, 20.131], [3.204, 0.204, 19.687], [8.206, 3.578, 21.777], [9.532, 5.387, 19.885], [4.21, 3.578, 23.358], [6.794, 5.331, 22.261], [4.388, 8.709, 20.069], [7.965, 6.874, 16.214], [5.677, 7.079, 21.968], [0.111, 1.828, 23.778], [0.11, 8.829, 23.78], [8.259, 0.295, 16.224], [1.745, 3.612, 18.279], [8.315, 3.553, 19.578], [7.041, 1.659, 20.105], [1.748, 5.407, 20.079], [2.957, 0.079, 21.769], [5.358, 8.827, 23.783], [1.813, 8.78, 20.028], [9.462, 3.578, 23.358], [9.629, 3.734, 18.016], [1.544, 5.332, 22.256], [1.94, 1.858, 20.201], [4.059, 4.259, 17.595], [1.808, 2.06, 16.186], [1.547, 1.83, 22.254], [0.426, 7.081, 21.965], [4.303, 1.985, 19.351], [6.797, 1.828, 22.263], [6.433, 7.085, 14.981], [1.147, 4.902, 16.305], [3.102, 7.057, 19.665], [8.429, 7.1, 19.599], [5.682, 3.579, 21.971], [4.744, 9.138, 15.519], [1.546, 8.831, 22.253], [0.431, 0.08, 21.964], [0.108, 5.33, 23.78], [5.355, 5.33, 23.784], [7.588, 2.064, 16.837], [5.868, 1.646, 17.995], [9.46, 7.079, 23.357], [8.208, 0.072, 21.777], [7.048, 5.492, 20.019], [9.6, 6.919, 17.776], [6.486, 3.527, 18.638], [8.365, 0.103, 19.742], [2.955, 3.581, 21.774], [9.465, 0.076, 23.357], [8.168, 5.331, 23.731], [8.171, 1.831, 23.732], [0.746, 8.889, 18.152], [2.915, 5.334, 23.727], [4.322, 5.383, 19.887], [9.583, 8.966, 19.39], [6.795, 8.829, 22.261], [2.95, 7.088, 21.771], [0.429, 3.581, 21.965], [2.918, 1.831, 23.726], [4.207, 7.08, 23.356], [5.358, 1.828, 23.783], [0.427, 5.314, 18.374], [1.768, 7.086, 18.066], [8.168, 8.828, 23.734], [5.737, 5.39, 18.325], [1.792, 0.119, 18.308], [2.897, 6.84, 14.443], [9.533, 1.702, 19.571], [1.176, 0.309, 15.259], [4.927, 1.831, 16.206], [2.717, 3.695, 16.383], [1.568, 9.004, 16.192], [5.619, 8.765, 18.743], [8.342, 4.097, 11.58], [6.732, 0.4, 14.846], [3.303, 7.824, 16.117], [7.692, 3.672, 15.445], [7.257, 10.377, 17.988], [2.047, 1.021, 12.98], [6.989, 5.139, 16.709], [9.113, 5.774, 15.026], [0.533, 1.903, 18.109], [4.442, 7.292, 17.962], [6.296, 2.936, 14.191], [6.95, 7.291, 18.128], [10.498, 4.633, 14.854], [6.267, 8.842, 14.653]]}, "structure_after_r2SCAN": {"cell_angstrom": [10.5, 10.5, 29.0], "elements": "O Si Si Si O O O Si O O O Si Si O Si O Si Si Si O Si O O Si O O O Si Si O O O O O Si O O Si O O Si O O O O Si O O Si O O O O Si O Si O O O Si Si O O Si O O O O O O O O Hf O O Hf O O O O Hf O O Hf Hf O Hf O O O Hf O Hf O O O O O Hf O Hf O O O Hf O O Hf O O Hf Hf O O Hf O O O O Hf Hf O O O O Hf O Hf O O Hf O O O Hf O O O Hf O Hf O O Hf O O O In O Ti O Ti O O In In O O O O In O O O Ti Ti", "tags": "1110001111100100011011100101100111000101100000110010101100000111001000012121221112122112221111122121211122121111212222112211112222121122222211211111111111111111111111", "positions_angstrom": [[3.465, 5.792, 11.919], [2.768, 5.859, 13.387], [6.697, 6.981, 9.151], [1.159, 3.825, 6.005], [6.919, 7.622, 6.021], [6.469, 1.469, 6.242], [10.343, 4.09, 9.913], [9.55, 3.225, 11.012], [8.232, 9.278, 15.369], [8.875, 1.869, 10.439], [4.463, 9.239, 11.166], [8.874, 3.632, 6.33], [10.361, 4.846, 8.506], [6.576, 9.034, 12.726], [3.841, 4.795, 5.809], [1.033, 4.197, 7.592], [7.846, 0.888, 6.92], [7.428, 1.346, 9.944], [3.465, 10.02, 10.218], [4.77, 3.497, 5.41], [4.149, 4.458, 11.378], [0.225, 0.368, 10.977], [3.504, 1.048, 10.799], [8.081, 8.376, 6.904], [1.217, 0.791, 8.242], [6.611, 2.76, 10.122], [1.856, 8.238, 7.422], [6.077, 9.182, 11.236], [0.783, 10.26, 9.539], [8.982, 2.022, 6.624], [10.392, 9.069, 8.874], [3.944, 4.122, 9.824], [6.327, 7.768, 10.496], [5.726, 4.669, 11.618], [2.26, 1.358, 7.139], [3.602, 4.779, 7.408], [3.718, 9.927, 8.632], [0.39, 1.134, 12.408], [2.317, 4.683, 5.216], [3.423, 3.238, 12.153], [5.669, 1.89, 14.405], [7.567, 8.204, 8.464], [1.594, 2.268, 5.99], [10.159, 4.002, 5.379], [4.715, 6.122, 5.487], [6.066, 3.047, 6.293], [1.231, 5.39, 13.117], [6.698, 0.106, 10.692], [0.318, 7.854, 7.898], [0.245, 6.421, 8.672], [1.986, 9.421, 10.254], [8.157, 9.908, 6.363], [4.552, 1.265, 13.368], [4.162, 3.597, 8.35], [0.108, 2.698, 12.102], [6.97, 4.28, 10.694], [7.372, 3.883, 5.769], [3.384, 2.216, 7.951], [7.768, 0.681, 8.505], [3.17, 9.232, 7.256], [5.41, 7.195, 6.497], [3.426, 4.729, 14.425], [7.236, 5.51, 9.638], [3.424, 1.657, 12.297], [5.585, 6.609, 8.012], [2.811, 0.039, 6.363], [9.694, 3.568, 14.568], [9.612, 7.793, 6.777], [8.996, 4.578, 7.653], [4.389, 8.449, 6.565], [5.712, 3.369, 7.865], [10.163, 0.67, 13.814], [4.444, 0.449, 22.917], [4.994, 10.679, 17.855], [5.916, 0.45, 21.532], [3.475, 4.012, 19.247], [3.151, 9.206, 23.29], [8.436, 7.448, 21.338], [10.287, 0.526, 16.767], [7.258, 9.216, 19.721], [3.459, 0.552, 19.24], [8.44, 3.949, 21.339], [9.772, 5.758, 19.471], [4.444, 3.95, 22.92], [7.028, 5.702, 21.824], [4.625, 9.1, 19.653], [8.26, 7.317, 15.879], [5.911, 7.45, 21.53], [0.345, 2.199, 23.34], [0.344, 9.201, 23.343], [8.663, 0.698, 15.529], [2.018, 4.0, 17.879], [8.547, 3.929, 19.151], [7.249, 2.009, 19.658], [2.003, 5.79, 19.657], [3.191, 0.45, 21.332], [5.592, 9.198, 23.346], [2.042, 9.134, 19.607], [9.696, 3.949, 22.921], [9.909, 4.083, 17.638], [1.778, 5.704, 21.818], [2.142, 2.204, 19.73], [4.299, 4.69, 17.172], [1.968, 2.472, 15.823], [1.781, 2.201, 21.817], [0.66, 7.453, 21.528], [4.54, 2.344, 18.935], [7.031, 2.2, 21.826], [6.488, 7.485, 14.996], [1.339, 5.311, 15.933], [3.392, 7.425, 19.255], [8.687, 7.476, 19.225], [5.916, 3.95, 21.533], [4.727, 9.533, 15.228], [1.78, 9.202, 21.816], [0.665, 0.451, 21.527], [0.343, 5.701, 23.343], [5.589, 5.701, 23.346], [7.854, 2.334, 16.372], [6.169, 1.945, 17.603], [9.694, 7.45, 22.92], [8.442, 0.444, 21.34], [7.293, 5.832, 19.601], [9.911, 7.359, 17.413], [6.731, 3.876, 18.17], [8.596, 0.469, 19.257], [3.189, 3.952, 21.336], [9.699, 0.447, 22.919], [8.402, 5.702, 23.294], [8.405, 2.202, 23.295], [0.923, 9.213, 17.802], [3.149, 5.706, 23.289], [4.596, 5.745, 19.482], [9.817, 9.308, 19.105], [7.03, 9.2, 21.823], [3.184, 7.459, 21.334], [0.664, 3.952, 21.528], [3.152, 2.203, 23.289], [4.441, 7.452, 22.918], [5.593, 2.2, 23.346], [0.685, 5.679, 17.983], [2.08, 7.446, 17.632], [8.402, 9.199, 23.296], [6.015, 5.766, 17.901], [2.099, 0.423, 17.804], [2.971, 7.289, 14.032], [9.739, 2.102, 19.228], [1.52, 0.618, 15.147], [5.067, 2.211, 15.89], [2.934, 4.083, 16.024], [1.601, 9.217, 15.798], [5.895, 9.15, 18.322], [8.339, 4.143, 11.574], [6.816, 0.704, 14.523], [3.398, 8.086, 15.803], [7.754, 3.991, 15.071], [7.477, 10.712, 17.561], [1.991, 1.07, 12.942], [7.387, 5.511, 16.361], [9.387, 6.371, 14.58], [0.798, 2.261, 17.839], [4.735, 7.647, 17.578], [6.383, 3.199, 13.819], [7.236, 7.655, 17.769], [10.629, 5.088, 14.512], [6.318, 9.2, 14.504]]}, "run_times": ["melt and quench of 2 cells with the learned potential PET-MAD, 64 runs (166 atoms): 2,006 to 6,057 s each on 4 vCPUs (AMD EPYC, Intel Xeon).", "r²SCAN relaxation, 127 runs (166 atoms): 87 to 971 s each on 16 vCPUs (AMD EPYC, Intel Xeon).", "HSE06 single point, 4 runs (166 atoms): 554 to 1,938 s each on 16 vCPUs (AMD EPYC, Intel Xeon)."]}